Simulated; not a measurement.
{"series": "Wet etching by NH₃, with 3 further water molecules: SiF₃ bound to another Si through O", "what_changes": "the group that leaves", "about": "These values are gathered from the members' own records, and the series may have further members that aren't given here. A pair of members is compared in the methods that have both. The methods disagree on it if two put it in opposite orders, each by more than any stated margin, and it's otherwise too close to tell if one is within that margin. Signs are counted likewise. A percentage is null where the mean size is within the margin. Agreement between methods doesn't show that they're right.", "quantities": [{"quantity": "the free energy of the whole reaction with the neutral reagent, between separate molecules with no explicit water at 25 °C, in kJ/mol", "methods_and_checks": ["Each cluster is a free molecule, whose name gives the bond that breaks after a dash, or as atoms 1 and 2 of its SMILES, and one step's rate isn't a film's etch rate. The functionals' values are def2-TZVPD single points by PySCF 2.15.1, in SMD water unless another continuum is named, on B3LYP-D4's structures, which a learned potential proposed, and with B3LYP-D4's vibrations. Any CCSD(T) is Psi4 1.11's DLPNO, with MP2's correction to the basis limit and ωB97M-V's solvation. The separate reactants are the cluster alone, and the etchant with its waters, each at 1 mol/L but for water, which is pure.", "Against eight measured equilibria, ωB97M-V's net reactions are 28 kJ/mol (109%) too favourable for the four in which HF replaces a borate's OH, and 6 (47%) off on average for the rest."], "members": [{"member": "SiF₃–OSiH₃", "ωB97M-V": 32.6, "PBE0-D3(BJ)": 31.0, "r²SCAN-D4": 34.7, "LC-ωPBE-D3(BJ)": 30.8, "CCSD(T)": 37.2, "ωB97M-V in C-PCM": 39.7}, {"member": "SiF₃–OSi(OH)₃", "ωB97M-V": 30.4, "PBE0-D3(BJ)": 29.0, "r²SCAN-D4": 33.7, "LC-ωPBE-D3(BJ)": 28.1, "CCSD(T)": 34.6, "ωB97M-V in C-PCM": 38.2}], "agreement": {"margin": 4.0, "all methods": {"on_each_member's_sign": {"agree": 2, "disagree": 0}, "on_each_pair's_order": {"agree": 0, "disagree": 0, "too_close_to_tell": 1}}, "PBE0-D3(BJ) against ωB97M-V": {"on_each_member's_sign": {"agree": 2, "disagree": 0}, "on_each_pair's_order": {"agree": 0, "disagree": 0, "too_close_to_tell": 1}, "mean_difference": -1.5, "mean_absolute_difference_as_percent_of_the_mean_size": 4.8, "mean_absolute_difference_in_changes_between_members_as_percent_of_their_mean_size": null}, "r²SCAN-D4 against ωB97M-V": {"on_each_member's_sign": {"agree": 2, "disagree": 0}, "on_each_pair's_order": {"agree": 0, "disagree": 0, "too_close_to_tell": 1}, "mean_difference": 2.7, "mean_absolute_difference_as_percent_of_the_mean_size": 8.6, "mean_absolute_difference_in_changes_between_members_as_percent_of_their_mean_size": null}, "LC-ωPBE-D3(BJ) against ωB97M-V": {"on_each_member's_sign": {"agree": 2, "disagree": 0}, "on_each_pair's_order": {"agree": 0, "disagree": 0, "too_close_to_tell": 1}, "mean_difference": -2.05, "mean_absolute_difference_as_percent_of_the_mean_size": 6.5, "mean_absolute_difference_in_changes_between_members_as_percent_of_their_mean_size": null}, "CCSD(T) against ωB97M-V": {"on_each_member's_sign": {"agree": 2, "disagree": 0}, "on_each_pair's_order": {"agree": 0, "disagree": 0, "too_close_to_tell": 1}, "mean_difference": 4.4, "mean_absolute_difference_as_percent_of_the_mean_size": 14.0, "mean_absolute_difference_in_changes_between_members_as_percent_of_their_mean_size": null}, "ωB97M-V in C-PCM against ωB97M-V": {"on_each_member's_sign": {"agree": 2, "disagree": 0}, "on_each_pair's_order": {"agree": 0, "disagree": 0, "too_close_to_tell": 1}, "mean_difference": 7.45, "mean_absolute_difference_as_percent_of_the_mean_size": 23.7, "mean_absolute_difference_in_changes_between_members_as_percent_of_their_mean_size": null}}}]}